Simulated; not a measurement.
{"formula": "Y2CuAu", "space_group": "P2_1/m", "property": "orbital make-up of the electronic states", "method": {"name": "r²SCAN, with Löwdin's projections of the states", "program": "our DFT code", "known_error": "In our tests on 61 crystals, our DFT code and VASP agreed within 0.05 eV on a centre and 1 point on a share nine times in ten, but another choice of orbitals often changes a share by 10 to 60% of itself, and typically moves a centre by 0.1 eV, or by 0.3 for an early metal's d and 0.7 for a metal's p."}, "notes": ["Our DFT code projects the states on free atoms' orbitals, made orthogonal by Löwdin's method, and our own script averages over energy, so counts and shares are approximate.", "A shell's centre is the mean energy of the middle 80% of its filled states, over all its element's atoms, and its marks are the means around their 10% and 90% points. Its count includes its share of the bonds, so a formally empty shell has one too.", "Energies are from the Fermi level, and states are counted down to −12 eV, or −17 for Y 4d. A shell may have gaps between its marks, so its centre is a mean and needn't be a level. Weight in a distant band can pull a mark far out, and the centre too.", "Densities of states are of both spins, and are converged to about 5%, except beside narrow peaks and in dips. Those at the Fermi level are averaged over about 0.1 eV, so beside a steep edge they take in its tail.", "The rest of the states lies in shells that aren't named, such as most elements' outer s, or in no orbital, as between the atoms. Most metals' empty p shells aren't projected on, so their neighbours' counts and shares take in part of that weight.", "The d shell of Y is wide enough to take in part of the neighbours' states, so its weight in the filled states and at the Fermi level can be too high.", "These states are calculated without spin–orbit coupling, which would split Au 5d."], "caution": "The crystal's structure or ground state is in some doubt; see the notes after the results.", "structure": {"cell": {"a": 5.713, "b": 4.553, "c": 7.481, "beta": 110.76}, "sites": [["Y", "2e", 0.2166, 0.25, 0.4279], ["Y", "2e", 0.2274, 0.25, 0.9287], ["Cu", "2e", 0.6553, 0.25, 0.2943], ["Au", "2e", 0.6591, 0.25, 0.788]], "relaxed_in": "r²SCAN", "starting_structure": "a calculated one from the Alexandria database"}, "values": {"filled_shells": {"Y 4d": {"electrons_per_atom": 2.1, "centre_eV": -2.1, "lower_mark_eV": -5.5, "upper_mark_eV": -0.2}, "Cu 3d": {"electrons_per_atom": 9.7, "centre_eV": -3.18, "lower_mark_eV": -3.7, "upper_mark_eV": -2.9}, "Au 5d": {"electrons_per_atom": 9.5, "centre_eV": -5.4, "lower_mark_eV": -5.7, "upper_mark_eV": -4.6}}, "states_at_the_fermi_level_per_eV_per_atom": 0.74, "mean_states_per_eV_per_atom_in_ranges_from_the_fermi_level": {"−1.5 to 0 eV": 0.57, "−0.3 to 0 eV": 0.7, "0 to 0.3 eV": 0.81, "0 to 1.5 eV": 0.91}, "shares_at_the_fermi_level_percent": {"Y 4d": 69, "Cu 3d": 2, "Au 5d": 1, "the rest": 27}, "states_at_the_fermi_level_per_eV_per_atom_of_its_element": {"Y 4d": 1.03, "Cu 3d": 0.061, "Au 5d": 0.043}}, "ground_state": {"method": "r²SCAN", "program": "our DFT code", "energy_above_hull_meV_per_atom": 4, "magnetic_order": "none"}, "notes_on_the_results": {"notes": ["Within 1.5 eV of the Fermi level the density of states, per eV and atom and averaged over about 0.1 eV, is highest (1.08) at +1.30 eV. Within 1.5 eV of the Fermi level it is lowest (0.30) at the lower end of that range.", "The remaining notes are on the crystal's structure and ground state.", "Learned potentials relaxed some other structures of this formula and put them higher, and DFT didn't calculate them, so one may still be lower."]}, "run_times": {"this_property": ["Our DFT code, r²SCAN single point with density of states (8 atoms, 280 k-points, 1,800-point k-mesh for the density of states): 36 s on 16 vCPUs (AMD EPYC)."]}}